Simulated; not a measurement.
{"formula": "La3Au8Ga3", "space_group": "C2/m", "property": "relaxed structure and formation energy", "method": {"name": "r²SCAN", "program": "our DFT code", "known_error": "On alloys and other crystals with few anions or none in our tests, it missed measured formation enthalpies by 0.05 eV per atom and volumes by 1.5% on average. Its competing phases and elements may have used any of our builds. Put on one zero, their energies agreed within 0.13 meV per atom in nine of ten, but about one magnetic run in fifty ended in another state."}, "notes": ["A learned potential took the relaxation's first steps, and DFT finished it. No distortion of lower symmetry was looked for, except any that an order of spins or orbitals brings, so the crystal may be unstable against one.", "The values with spin–orbit coupling rest on a further run, with no atom moved. All the others leave it out. In our tests on six compounds, our DFT code and VASP differed by 0.01 eV per atom on average in the coupling's effect on the formation energy.", "The hull is built from a list of measured and predicted phases of these elements, in the same method. Most of those were relaxed by a learned potential and then loosely by DFT, which in a few left the potential's cell as it was.", "In our tests the cohesive energies of 22 transition metals missed by 0.4 eV per atom on average, and a compound carries its elements' errors in proportion.", "The states at the Fermi level are averaged over about 0.1 eV.", "A label such as La1 counts that element's sites, in the structure's order.", "The formation energy is relative to double hcp La, fcc Au and α-Ga.", "Our list of phases has no other structure of this formula, so none was compared."], "values": {"formation_energy_eV_per_atom": -0.728, "energy_above_hull_meV_per_atom": 23, "cohesive_energy_eV_per_atom": 4.13, "band_gap_eV": 0.0, "states_at_fermi_level_per_eV_per_atom": 0.46, "unenhanced_sommerfeld_coefficient_mJ_per_K2_per_mol_of_atoms": 1.09, "density_g_per_cm3": 12.35, "volume_Å3_per_atom": 21.15, "magnetic_order": "none", "formation_energy_with_spin_orbit_eV_per_atom": -0.745, "band_gap_with_spin_orbit_eV": 0.0, "states_at_fermi_level_with_spin_orbit_per_eV_per_atom": 0.45, "dimensions_of_bonding": 3, "is_polar": false, "nearest_neighbours_Å": {"Au–Ga": 2.54, "La–Au": 3.11}, "neighbours": {"La1": "12 Au (8 at 3.14 to 3.29 and 4 at 3.75 Å) and 4 Ga at 3.62 Å", "La2": "11 Au at 3.11 to 3.49 Å and 3 Ga (2 at 3.32 and 1 at 3.34 Å)", "Au1": "1 Ga at 2.63 Å, 5 Au (2 at 2.82, 2 at 3.00 and 1 at 3.27 Å) and 4 La (2 at 3.11, 1 at 3.14 and 1 at 3.45 Å)", "Au2": "4 Ga (2 at 2.62, 1 at 2.72 and 1 at 2.75 Å), 2 Au at 2.98 Å and 4 La (2 at 3.28, 1 at 3.29 and 1 at 3.49 Å)", "Au3": "1 Ga at 2.54 Å, 4 Au (2 at 2.82, 1 at 2.90 and 1 at 3.27 Å) and 5 La (2 at 3.24, 2 at 3.28 and 1 at 3.41 Å)", "Au4": "3 Ga (1 at 2.67 and 2 at 2.83 Å), 6 Au at 2.90 to 3.25 Å and 4 La (2 at 3.29 and 2 at 3.75 Å)", "Ga1": "8 Au (2 at 2.63, 2 at 2.75 and 4 at 2.83 Å) [distorted cube]", "Ga2": "5 Au at 2.54 to 2.72 Å and 5 La (2 at 3.32, 1 at 3.34 and 2 at 3.62 Å)"}, "shortest_distances_of_other_pairs_Å": {"Ga–Ga": 3.68}, "lowest_mixture_of_other_formulas": [{"formula": "LaAu2Ga2", "space_group": "P4/nmm", "share_of_atoms": 0.536, "formation_energy_eV_per_atom": -0.76, "structure_is_from": "Alexandria"}, {"formula": "La14Au51", "space_group": "P-6", "share_of_atoms": 0.258, "formation_energy_eV_per_atom": -0.712, "structure_is_from": "the Materials Project"}, {"formula": "LaAu3", "space_group": "P2_1/m", "share_of_atoms": 0.206, "formation_energy_eV_per_atom": -0.774, "structure_is_from": "our own calculations"}], "energy_above_that_mixture_meV_per_atom": 23}, "structure": {"cell": {"a": 16.555, "b": 4.644, "c": 9.136, "beta": 122.53}, "sites": [["La", "2a", 0, 0, 0], ["La", "4i", 0.2955, 0, 0.2774], ["Au", "4i", 0.1254, 0, 0.8372], ["Au", "4i", 0.1409, 0, 0.4263], ["Au", "4i", 0.3521, 0, 0.9698], ["Au", "4i", 0.4916, 0, 0.6692], ["Ga", "2c", 0, 0, 0.5], ["Ga", "4i", 0.3318, 0, 0.6738]], "relaxed_in": "r²SCAN", "before_relaxation": {"source": "a calculated one from the Alexandria database", "space_group": "C2/m", "cell": {"a": 16.571, "b": 4.698, "c": 9.195, "beta": 122.32}, "sites": [["La", "2a", 0, 0, 0], ["La", "4i", 0.2955, 0, 0.2792], ["Au", "4i", 0.1275, 0, 0.8384], ["Au", "4i", 0.1415, 0, 0.4272], ["Au", "4i", 0.3506, 0, 0.9696], ["Au", "4i", 0.4927, 0, 0.6712], ["Ga", "2c", 0, 0, 0.5], ["Ga", "4i", 0.3317, 0, 0.6752]]}}, "notes_on_the_results": {"notes": ["The relaxed crystal is itself among the listed phases, one from Alexandria.", "No lower state came from starting with parallel or opposed spins."]}, "run_times": {"relaxation_and_ground_state": ["The learned potential PET-MAD, first guess at the structure, which DFT may not use (14 atoms): 13 s on 4 vCPUs (AMD EPYC).", "Our DFT code, r²SCAN single point, 2 runs (14 atoms): 20 s (135 k-points, light settings) and 29 s (40 k-points, spin-polarised) on 4 vCPUs (AMD EPYC).", "Our DFT code, r²SCAN single point, 12 runs: from 6 s (14 atoms, 160 k-points, light settings) to 59 s (14 atoms, 324 k-points) on 16 vCPUs, summing to 4.3 min.", "Our DFT code, r²SCAN relaxation, 2 runs (14 atoms): 21 s (135 k-points, 5 steps) and 35 s (324 k-points, 4 steps) on 16 vCPUs (AMD EPYC).", "Our DFT code, r²SCAN single point with band energies (14 atoms, 144 k-points, bands at 234 k-points): 31 s on 16 vCPUs (AMD EPYC).", "Our DFT code, r²SCAN single point with density of states (14 atoms, 80 k-points, 640-point k-mesh for the density of states): 25 s on 16 vCPUs (AMD EPYC).", "Our DFT code, r²SCAN+SOC single point with density of states (14 atoms, 80 k-points, 640-point k-mesh for the density of states): 65 s on 16 vCPUs (AMD EPYC).", "Together these used 2.0 vCPU-hours."]}}